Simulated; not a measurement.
{"formula": "La3Pd3Al", "space_group": "Cmcm", "property": "orbital make-up of the electronic states", "method": {"name": "r²SCAN, with Löwdin's projections of the states", "program": "our DFT code", "known_error": "In our tests on 61 crystals, our DFT code and VASP agreed within 0.05 eV on a centre and 1 point on a share nine times in ten, but another choice of orbitals often changes a share by 10 to 60% of itself, and typically moves a centre by 0.1 eV, or by 0.3 for an early metal's d and 0.7 for a metal's p."}, "notes": ["Our DFT code projects the states on free atoms' orbitals, made orthogonal by Löwdin's method, and our own script averages over energy, so counts and shares are approximate.", "A shell's centre is the mean energy of the middle 80% of its filled states, over all its element's atoms, and its marks are the means around their 10% and 90% points. Its count includes its share of the bonds, so a formally empty shell has one too.", "Energies are from the Fermi level, and states are counted down to −12 eV, or −17 for La 5d and Al 3p. A shell may have gaps between its marks, so its centre is a mean and needn't be a level. Weight in a distant band can pull a mark far out, and the centre too.", "Densities of states are of both spins, and are converged to about 5%, except beside narrow peaks and in dips. Those at the Fermi level are averaged over about 0.1 eV, so beside a steep edge they take in its tail.", "The rest of the states lies in shells that aren't named, such as most elements' outer s, or in no orbital, as between the atoms. Most metals' empty p shells aren't projected on, so their neighbours' counts and shares take in part of that weight.", "The d shell of La is wide enough to take in part of the neighbours' states, so its weight in the filled states and at the Fermi level can be too high.", "The f shell of La is empty in the free atom, so its count is mixed in from other states, and its weight in the filled states and at the Fermi level depends much on the projection."], "structure": {"cell": {"a": 4.242, "b": 10.913, "c": 14.579}, "sites": [["La", "4c", 0, 0.0068, 0.25], ["La", "8f", 0, 0.2834, 0.1025], ["Pd", "4c", 0, 0.7232, 0.25], ["Pd", "8f", 0, 0.4332, 0.5896], ["Al", "4a", 0, 0, 0]], "relaxed_in": "r²SCAN", "starting_structure": "a calculated one from the Alexandria database"}, "values": {"filled_shells": {"La 5d": {"electrons_per_atom": 2.1, "centre_eV": -1.98, "lower_mark_eV": -4.3, "upper_mark_eV": -0.2}, "La 4f": {"electrons_per_atom": 0.2, "centre_eV": -2.0, "lower_mark_eV": -3.9, "upper_mark_eV": -0.2}, "Pd 4d": {"electrons_per_atom": 9.2, "centre_eV": -3.41, "lower_mark_eV": -4.2, "upper_mark_eV": -2.4}, "Al 3p": {"electrons_per_atom": 2.1, "centre_eV": -2.16, "lower_mark_eV": -4.5, "upper_mark_eV": -0.2}}, "states_at_the_fermi_level_per_eV_per_atom": 0.81, "mean_states_per_eV_per_atom_in_ranges_from_the_fermi_level": {"−1.5 to 0 eV": 0.63, "−0.3 to 0 eV": 0.78, "0 to 0.3 eV": 0.72, "0 to 1.5 eV": 1.04}, "shares_at_the_fermi_level_percent": {"La 5d": 54, "Al 3p": 17, "Pd 4d": 11, "La 4f": 5, "the rest": 13}, "states_at_the_fermi_level_per_eV_per_atom_of_its_element": {"La 5d": 1.02, "La 4f": 0.095, "Pd 4d": 0.2, "Al 3p": 0.94}}, "ground_state": {"method": "r²SCAN", "program": "our DFT code", "energy_above_hull_meV_per_atom": 32, "magnetic_order": "none"}, "notes_on_the_results": {"notes": ["Within 1.5 eV of the Fermi level the density of states, per eV and atom and averaged over about 0.1 eV, is highest (1.40) at +1.40 eV. Within 1.5 eV of the Fermi level it is lowest (0.39) at the lower end of that range."]}, "run_times": {"this_property": ["Our DFT code, r²SCAN single point with density of states (14 atoms, 243 k-points, 1,445-point k-mesh for the density of states): 56 s on 16 vCPUs (AMD EPYC)."]}}